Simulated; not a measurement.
{"formula": "C14H15BrClN3O3", "space_group": "P-1", "property": "refractive index and optical absorption", "method": {"name": "r²SCAN+rVV10 by independent particles, moved to HSE06's gap, without excitons, local fields, phonons or spin–orbit coupling", "program": "dft", "known_error": "In our tests on three crystals of molecules or rare-gas atoms the refractive index was 6 to 9% too high, partly because their relaxed cells are denser than the measured ones."}, "notes": ["Local fields, which are strong in a molecule or a molecular ion, would lower the index most along its bonds, and can halve the birefringence, though they hardly changed a carbonate's.", "The onsets rest on HSE06's gap, which is too narrow in such crystals, and leave out excitons, which lower a real edge and so take back much of that error, or reverse it. In our two tests, that gap lay 0.3 and 0.4 eV above the measured edge of absorption.", "Coordinates of k are in the reciprocal axes of the conventional cell."], "caution": "The crystal's structure or ground state is in some doubt; see the notes after the results.", "structure": {"cell": {"a": 8.746, "b": 9.828, "c": 10.236, "alpha": 115.74, "beta": 99.17, "gamma": 104.53}, "sites": [["C", "2i", 0.0138, 0.0826, 0.2401], ["C", "2i", 0.0586, 0.2845, 0.1635], ["C", "2i", 0.1137, 0.2305, 0.2575], ["C", "2i", 0.1365, 0.0069, 0.8706], ["C", "2i", 0.1773, 0.7584, 0.0445], ["C", "2i", 0.1956, 0.9492, 0.9663], ["C", "2i", 0.2109, 0.6041, 0.9547], ["C", "2i", 0.2182, 0.936, 0.4749], ["C", "2i", 0.2822, 0.8565, 0.5565], ["C", "2i", 0.3078, 0.6152, 0.8464], ["C", "2i", 0.362, 0.4713, 0.7724], ["C", "2i", 0.4195, 0.9106, 0.6727], ["C", "2i", 0.4453, 0.9328, 0.2491], ["C", "2i", 0.4679, 0.4945, 0.674], ["H", "2i", 0.0562, 0.0372, 0.313], ["H", "2i", 0.1281, 0.3955, 0.1687], ["H", "2i", 0.0909, 0.5035, 0.8913], ["H", "2i", 0.1096, 0.7492, 0.1234], ["H", "2i", 0.2333, 0.2996, 0.344], ["H", "2i", 0.2316, 0.6239, 0.7564], ["H", "2i", 0.2532, 0.3593, 0.7048], ["H", "2i", 0.2783, 0.5811, 0.0377], ["H", "2i", 0.3981, 0.5054, 0.5827], ["H", "2i", 0.4223, 0.1278, 0.5996], ["H", "2i", 0.4178, 0.7267, 0.9079], ["H", "2i", 0.4363, 0.8295, 0.7143], ["H", "2i", 0.4342, 0.4584, 0.8617], ["H", "2i", 0.424, 0.3935, 0.2568], ["H", "2i", 0.5114, 0.3943, 0.622], ["O", "2i", 0.0857, 0.8635, 0.3739], ["O", "2i", 0.3098, 0.0845, 0.5161], ["O", "2i", 0.4274, 0.8247, 0.2867], ["N", "2i", 0.0915, 0.8045, 0.9441], ["N", "2i", 0.3284, 0.9072, 0.1298], ["N", "2i", 0.3371, 0.0138, 0.074], ["Br", "2i", 0.1376, 0.64, 0.4756], ["Cl", "2i", 0.2597, 0.1893, 0.8975]], "relaxed_in": "r²SCAN+rVV10", "starting_structure": "a measured one from the Crystallography Open Database"}, "values": {"refractive_index_at_long_wavelengths": 1.89, "electronic_permittivity": 3.63, "refractive_index_at_589_nm": 1.69, "refractive_index_at_589_nm_by_polarisation": {"at 43° from a": 1.37, "at 36° from c": 1.66, "at 40° from b": 2.03}, "birefringence_at_long_wavelengths": 0.668, "birefringence_at_589_nm": 0.664, "abbe_number": null, "onset_of_direct_absorption_at_1_per_μm_eV": 1.84, "onset_above_band_gap_eV": 0.04, "onset_of_direct_absorption_at_10_per_μm_eV": 1.88, "direct_absorption_at_589_nm_per_μm": 5.6, "efficiency_of_an_ideal_solar_cell_0.5_μm_thick_by_direct_absorption_percent": 25.0}, "ground_state": {"method": "r²SCAN+rVV10", "program": "dft", "energy_above_hull_meV_per_atom": 312, "magnetic_order": "none"}, "notes_on_the_results": {"notes": ["Every transition is moved up by 0.64 eV, which makes the least direct gap 1.84 eV, as in HSE06. The band gap in HSE06 is 1.80 eV, and without phonons nothing is absorbed between the two.", "The transition across r²SCAN+rVV10's least direct gap, at the zone-boundary point k = (0, 0.5, 0), is weak: its Kane energy 2|p|²/m is 0.52 eV, as a mean over polarisations. The first transition at that point whose mean Kane energy is 1 eV or more lies 2.55 eV higher. But absorption is strong just above that gap, so the transition across the least direct gap doesn't describe the edge.", "Some polarisation reaches 1 per μm at 1.84 eV, and each has done so by 2.75 eV. But they don't all reach it at once until 4.11 eV.", "Up to 9 eV, the mean ε₂, smoothed by 0.1 eV, has 7 peaks, of which the lowest in energy and the most prominent are 2.5 at 1.9 eV, 2.9 at 4.5 eV, 1.4 at 6.0 eV and 1.5 at 7.5 eV.", "Light of 589 nm lies above the direct gap, so the index there is the real part of a complex one, which we haven't tested and which can change fast with the wavelength. The mean index doesn't rise from 656 nm to 486, where it is 2.41 and 1.45, so it has no Abbe number.", "The mean indices, the absorption, its onsets and the efficiency are from n and k averaged over the three principal polarisations, whose permittivities are the eigenvalues of the complex tensor. The electronic permittivity is the mean of those eigenvalues in the static limit, and so needn't be the mean index squared. At 589 nm the three polarisations have indices of 1.43, 1.65 and 2.00, and coefficients 4πk/λ of 15, 0.45 and 0.82 per μm. The principal polarisations aren't all linear here, so their indices differ from those of linear ones, which give the birefringence. The onsets that are given for single polarisations are for linear ones, which needn't be these. Where the polarisations differ much, a real film or powder can be far from their mean, depending on its grains' size and orientation.", "Sunlight (AM1.5G) offers 19.6 mA/cm² above the band gap of 1.80 eV, of which a film 500 nm thick on a mirror, with no reflection at its front, absorbs 18.1. With only the radiative loss of a perfect absorber with that gap, a film's efficiency would be 25.0%.", "The remaining notes are on the crystal's structure and ground state.", "In our tests on crystals of molecules, so narrow a gap in r²SCAN+rVV10 was typically 25 to 40% narrower than HSE06's, which may itself be too narrow."]}, "run_times": {"this_property": ["HSE06 single point with band energies (74 atoms, 12 k-points, bands at 6 k-points): 47 s on 32 vCPUs (Intel Xeon).", "r²SCAN+rVV10 single point with independent-particle optics (74 atoms, 36 k-points, 295 bands, k·p interpolation between the k-points): 72 s on 16 vCPUs (AMD EPYC).", "r²SCAN+rVV10 single point with independent-particle optics (74 atoms, 36 k-points, 1 k-point for the optics, 88 empty bands): 50 s on 16 vCPUs (AMD EPYC).", "Together these used 58 vCPU-minutes."]}}